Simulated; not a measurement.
{"formula": "Y2O2Te", "space_group": "I4/mmm", "property": "Bader charges", "method": {"name": "r²SCAN, with Bader's analysis of the density", "program": "our DFT code", "known_error": "In our tests on over 100 crystals, our DFT code's and VASP's mean charges of an element differed by 0.01 e in the median, and by about 0.3 e at most, in perchlorates, where our DFT code's match a calculation with all the electrons."}, "notes": ["A Bader charge is not an oxidation state: in a salt it's usually smaller, and in an alloy it also counts how the atoms share the space.", "Our own script averages the atoms' charges, and gives any maximum of the density on a bond between two like atoms of a non-metal or metalloid to those atoms.", "The values leave out spin–orbit coupling.", "The remaining notes are on the crystal's structure and ground state.", "The gap in r²SCAN is typically 20 to 30% too narrow, by our tests."], "structure": {"cell": {"a": 3.924, "c": 12.464}, "sites": [["Y", "4e", 0, 0, 0.3367], ["O", "4d", 0, 0.5, 0.25], ["Te", "2a", 0, 0, 0]], "relaxed_in": "r²SCAN", "starting_structure": "a calculated one from the Materials Project"}, "values": {"mean_charges_e": {"Y": 2.13, "O": -1.43, "Te": -1.4}, "mean_basin_volumes_Å3": {"Y": 13.9, "O": 13.3, "Te": 41.5}}, "ground_state": {"method": "r²SCAN", "program": "our DFT code", "energy_above_hull_meV_per_atom": 0, "magnetic_order": "none"}, "run_times": {"this_property": ["Our DFT code, r²SCAN single point with Bader charges (5 atoms, 400 k-points): 4 s on 4 vCPUs (AMD EPYC)."]}}